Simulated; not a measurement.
{"formula": "PtGeSeS2", "space_group": "C2/m", "property": "refractive index and optical absorption", "method": {"name": "r²SCAN+rVV10 by independent particles, moved to HSE06's gap, without excitons, local fields, phonons or spin–orbit coupling", "program": "dft", "known_error": "In our tests on 54 crystals with direct gaps over 1.2 eV, it missed the refractive index measured below the gap by 3% on average, while Abbe numbers were about a quarter too high, and absorption near the edge was often only half the measured."}, "notes": ["Local fields would lower the index and the absorption most for light polarised perpendicular to its chains. If p, d or f levels of Pt form a band edge, spin–orbit coupling mixes them, which can brighten a weak or forbidden transition, though not one that parity forbids, and can shrink the spread between polarisations.", "The onsets share the error of HSE06's gap. In our tests on nine compounds of Pd, Pt or Ir without moments, none an oxide, fluoride or chloride, HSE06 missed the measured gap by 0.3 eV on average, either way.", "Coordinates of k are in the reciprocal axes of the conventional cell.", "The remaining notes are on the crystal's structure and ground state.", "The gap in r²SCAN+rVV10 is typically 20 to 30% too narrow, by our tests."], "caution": "Some of these results are doubtful; see the notes after them.", "structure": {"cell": {"a": 14.471, "b": 3.525, "c": 9.417, "beta": 109.75}, "sites": [["Pt", "4i", 0.1224, 0, 0.4894], ["Ge", "4i", 0.4201, 0, 0.1913], ["Se", "4i", 0.4051, 0, 0.6986], ["S", "4i", 0.1271, 0, 0.9644], ["S", "4i", 0.3278, 0, 0.3407]], "relaxed_in": "r²SCAN+rVV10", "starting_structure": "a calculated one from the Open Quantum Materials Database"}, "values": {"refractive_index_at_long_wavelengths": 2.79, "electronic_permittivity": 7.78, "refractive_index_at_589_nm": 3.1, "refractive_index_at_589_nm_by_polarisation": {"at 4° from a": 2.95, "nearly perpendicular to the ab plane": 3.16, "along b": 3.2}, "birefringence_at_long_wavelengths": 0.339, "birefringence_at_589_nm": 0.244, "abbe_number": null, "onset_of_direct_absorption_at_1_per_μm_eV": 2.23, "onset_above_band_gap_eV": 0.45, "onset_of_direct_absorption_at_10_per_μm_eV": 2.93, "direct_absorption_at_589_nm_per_μm": 0.28, "efficiency_of_an_ideal_solar_cell_0.5_μm_thick_by_direct_absorption_percent": 14.8}, "ground_state": {"method": "r²SCAN+rVV10", "program": "dft", "energy_above_hull_meV_per_atom": 78, "magnetic_order": "none"}, "notes_on_the_results": {"notes": ["Every transition is moved up by 0.64 eV, which makes the least direct gap 1.78 eV, as in HSE06. That is also its band gap.", "The transition across r²SCAN+rVV10's least direct gap, at the zone-boundary point k = (0, 0, 0.5), is forbidden or nearly so: its Kane energy 2|p|²/m is under 0.01 eV. The first transition at that point whose mean Kane energy is 1 eV or more lies 0.84 eV higher.", "Direct absorption that is under 1 per μm, but can still matter in a thick piece, begins at the least direct gap of 1.78 eV.", "Some polarisation reaches 1 per μm at 2.16 eV, and at 2.89 eV all of them do, a spread of 0.73 eV. The first polarisation lies at 17° from a and the last along b, 90° apart.", "Up to 9 eV, the mean ε₂, smoothed by 0.1 eV, has peaks of 11 at 4.2 eV and 8.8 at 6.0 eV.", "Light of 589 nm lies above the direct gap, so the index there is the real part of a complex one, which we haven't tested and which can change fast with the wavelength. The mean index rises by 0.2960 from 656 to 486 nm, for an Abbe number of 7.1, which doesn't count, since the crystal absorbs at or near those wavelengths.", "Sunlight (AM1.5G) offers 20.2 mA/cm² above the band gap of 1.78 eV, of which a film 500 nm thick on a mirror, with no reflection at its front, absorbs 11.0. With only the radiative loss of a perfect absorber with that gap, a film's efficiency would be 14.8%.", "Spin–orbit coupling, which is left out, narrows the least direct gap by 0.06 eV, and may move the onsets by as much."]}, "run_times": {"this_property": ["HSE06 single point with band energies (10 atoms, 60 k-points, bands at 4 k-points): 23 s on 16 vCPUs (AMD EPYC).", "r²SCAN+rVV10 single point with independent-particle optics (10 atoms, 90 k-points, 113 bands, k·p interpolation between the k-points): 68 s on 4 vCPUs (AMD EPYC).", "r²SCAN+rVV10 single point with independent-particle optics (10 atoms, 90 k-points, 1 k-point for the optics, 25 empty bands): 32 s on 4 vCPUs (AMD EPYC).", "Together these used 13 vCPU-minutes."]}}